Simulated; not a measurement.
{"formula": "CeZr2MoO8", "space_group": "Cmmm", "property": "effective masses", "method": {"name": "r²SCAN+U without spin–orbit coupling or phonons, as the bare bands' conductivity masses, averaged over each edge's carriers at 300 K", "program": "The DFT code and BoltzTraP2 26.3.1"}, "notes": ["A carrier's mass is the harmonic mean over directions.", "The distance to the next band is the least at one k-point, among the states within 0.1 eV of the edge.", "The masses are averaged over magnetic domains.", "The moments are held in their order, which a real crystal may have lost at 300 K. Another order, even of nearly the same energy, can halve or double a heavy mass.", "Values are capped at 50 mₑ. A heavier mass is only rough, and the interpolation's noise can make it far too light.", "These masses can depend strongly on the U, and with the same U two codes differed by a quarter in one of our tests. Real carriers in such a crystal may hop as small polarons, which are left out.", "The remaining notes are on the crystal's structure and ground state.", "The gap in r²SCAN+U may be too narrow, but a U on Mo or W can also open a gap in a crystal that is really a metal.", "r²SCAN+U can choose the wrong magnetic order, or give one to a crystal that really has none."], "caution": "Some of these results are doubtful; see the notes after them.", "structure": {"cell": {"a": 6.926, "b": 6.935, "c": 6.607}, "sites": [["Ce", "2a", 0, 0, 0], ["Zr", "4l", 0, 0.5, 0.2562], ["Mo", "2d", 0, 0, 0.5], ["O", "4i", 0, 0.3179, 0], ["O", "4j", 0, 0.2964, 0.5], ["O", "8o", 0.1998, 0, 0.272]], "relaxed_in": "r²SCAN+U (U = 1 eV on Ce and 2.7 eV on Mo)", "starting_structure": "a calculated one from the Alexandria database"}, "values": {"electron_mass_mₑ": "over 50", "electron_masses_by_direction_mₑ": {"along c": "over 50", "along a": "over 50", "along b": "over 50"}, "electron_density_of_states_mass_mₑ": 28, "effective_density_of_conduction_states_at_300_K_per_cm3": 3.7e+21, "distance_to_the_next_conduction_band_of_its_spin_eV": 0.1, "hole_mass_mₑ": 9.4, "hole_masses_by_direction_mₑ": {"along a": 6.4, "along b": 8.4, "along c": 23}, "hole_density_of_states_mass_mₑ": 9.8, "effective_density_of_valence_states_at_300_K_per_cm3": 7.7e+20, "distance_to_the_next_valence_band_of_its_spin_eV": 0.0}, "ground_state": {"method": "r²SCAN+U", "program": "dft", "energy_above_hull_meV_per_atom": 120, "magnetic_order": "antiferromagnetic"}, "notes_on_the_results": {"notes": ["Electrons: 210 mₑ along c, 470 along a and 490 along b, with a harmonic mean of 340. Their density-of-states mass, with all bands and valleys, is 27.8 mₑ. At the edge's own wavevector, the next band of its spin lies 0.12 eV higher. Among the states within 0.1 eV of the edge, that vertical distance falls to about 0.10 eV.", "The conduction band may be cerium's 4f, which r²SCAN misplaces.", "The magnetic cell is twice as large as the crystal's primitive cell. That folds the bands, so the next band can be the same one, brought from another wavevector."], "on_the_method": {"known_error": "We have no test on magnets or on bands as narrow as its electrons' and holes', whose masses depend strongly on the functional and the U, and whose real carriers often hop as small polarons."}}, "run_times": {"this_property": ["r²SCAN+U single point with band energies, 5 runs (24 atoms, 128 k-points, spin-polarised): from 44 s (bands at 30 k-points) to 5.3 min (bands at 320 k-points) on 16 vCPUs, summing to 12 min.", "BoltzTraP2, band interpolation and Boltzmann transport (24 atoms, 26 bands, 338 irreducible k-points): 16 s on 4 vCPUs (AMD EPYC).", "Together these used 3.2 vCPU-hours."]}}